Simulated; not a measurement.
{"formula": "Pb2ZrTiO6", "space_group": "P4mm", "property": "spontaneous polarisation and its reversal", "method": {"name": "r²SCAN, by the Berry phase along a path from a relaxed non-polar structure, at 0 K", "program": "The DFT code, with our own scripts for that structure, the path, the branch and the barrier", "known_error": "In our tests on 22 ferroelectric phases, the polarisation at 0 K was typically 28% from the one measured at finite temperature and usually too high, by half or more in all five with barriers under 5 meV per atom. At worst it was 6.6 times the measured one in SrBi₂Ta₂O₉ and 3.5 times in Sn₂P₂S₆, or 1.9 and 2.3 times other published values, which we took up only after seeing those misses. No measurement tests the barrier or the field."}, "notes": ["The polarisation is the change from the reference, a non-polar structure halfway to the reversed crystal, on the one branch that the Berry phase follows over 6 points of a path from there to the crystal, which are interpolated and not relaxed. It is the charge that this route carries, and one that moves other atoms, or turns whole molecules, can give another size or the opposite sign.", "The reference was relaxed with its symmetry held, and is given with its own axes, origin and order of sites.", "The shifts of the crystal's sites run from the reference to the crystal, and are measured from the mean of the O atoms.", "The reference is the top of the path. Another route could be easier.", "The ideal field comes from the path's steepest slope of the energy against the polarisation, with the whole crystal turning over at once. Real crystals switch at far lower fields, by moving the walls between domains, if they don't break down first.", "Where a cation has a lone pair, as Pb, Bi and Sn can, r²SCAN can greatly overstate the polar distortion, as it did in PbTiO₃ and Sn₂P₂S₆.", "The values leave out spin–orbit coupling.", "The remaining notes are on the crystal's structure and ground state.", "The gap in r²SCAN is typically 20 to 30% too narrow, by our tests."], "caution": "Some of these results are doubtful; see the notes after them.", "values": {"spontaneous_polarisation_μC_per_cm2": 90.2, "switching_barrier_upper_bound_meV_per_atom": 39.6, "polar_well_depth_upper_bound_meV_per_atom": 39.6, "ideal_switching_field_upper_bound_MV_per_cm": 8.0, "its_components_along_the_axes_μC_per_cm2": {"c": 90.2}, "quanta_between_branches_μC_per_cm2": {"c": 100}, "shifts_along_the_polarisation_Å": {"Pb1": 0.59, "Pb2": 0.58, "Zr": 0.38, "Ti": 0.33, "O1": 0.06, "O2": 0.08, "O3": 0.06, "O4": -0.13}, "reference_band_gap_eV": 2.0, "reference_energy_above_the_crystal_meV_per_atom": 39.6, "reference_structure": {"space_group": "P4/mmm", "cell": {"a": 4.069, "c": 8.056}, "sites": [["Pb", "2g", 0, 0, 0.2645], ["Zr", "1c", 0.5, 0.5, 0], ["Ti", "1d", 0.5, 0.5, 0.5], ["O", "2e", 0, 0.5, 0.5], ["O", "2f", 0, 0.5, 0], ["O", "2h", 0.5, 0.5, 0.2632]]}}, "measured": ["Measured on PbZr0.5Ti0.5O3 (alloy): spontaneous polarisation 35.7 μC/cm² (MOD film on platinum, annealed at 700 C).", "Measured on PbZr0.5Ti0.5O3 (alloy): spontaneous polarisation 35.7 μC/cm² (film, on platinum, annealed at 700 C)."], "structure": {"cell": {"a": 3.999, "c": 8.565}, "sites": [["Pb", "1a", 0, 0, 0], ["Pb", "1a", 0, 0, 0.4698], ["Zr", "1b", 0.5, 0.5, 0.711], ["Ti", "1b", 0.5, 0.5, 0.2056], ["O", "1b", 0.5, 0.5, 0.4109], ["O", "1b", 0.5, 0.5, 0.9393], ["O", "2c", 0.5, 0, 0.1733], ["O", "2c", 0.5, 0, 0.6519]], "relaxed_in": "r²SCAN", "starting_structure": "a calculated one from the Materials Project"}, "ground_state": {"method": "r²SCAN", "program": "dft", "energy_above_hull_meV_per_atom": 37, "magnetic_order": "none"}, "notes_on_the_results": {"notes": ["The path has a gap at every point that was calculated.", "The search went on to far references, which take a large shear, or a shift of over 1.2 Å for some atom or 0.56 Å as a root mean square, but any that DFT was given couldn't be relaxed, or changed too far as it relaxed.", "The remaining notes are on the crystal's structure and ground state.", "Another structure of this formula, one from the Materials Project in space group P4mm too but with its atoms arranged differently, lies 16 meV per atom below the crystal."]}, "run_times": {"this_property": ["r²SCAN relaxation, 4 runs (10 atoms, 64 k-points): from 7 s (2 steps) to 37 s (18 steps) on 4 vCPUs (AMD EPYC), summing to 90 s.", "r²SCAN relaxation, 3 runs (10 atoms): from 14 s (280 k-points, 7 steps) to 21 s (660 k-points, 5 steps) on 16 vCPUs (AMD EPYC), summing to 52 s.", "r²SCAN single point (10 atoms, 294 k-points): 11 s on 4 vCPUs (AMD EPYC).", "r²SCAN single point (10 atoms, 672 k-points): 12 s on 16 vCPUs (AMD EPYC).", "r²SCAN single point with band energies, 2 runs (10 atoms, 64 k-points): 5 s (bands at 4 k-points) and 9 s (bands at 63 k-points) on 4 vCPUs (AMD EPYC).", "r²SCAN single point with Berry-phase polarisation, 6 runs (10 atoms, 324 k-points): 22 to 52 s each on 4 vCPUs (AMD EPYC), summing to 3.1 min.", "The learned potential PET-OMat, screening of polarisation-switching paths (10 atoms, 2 paths): 16 s on 4 vCPUs (Intel Xeon).", "Together these used 38 vCPU-minutes."]}}